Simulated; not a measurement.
{"formula": "LiBa2GaS4", "space_group": "P2_1/m", "property": "spin–orbit splittings at the band edges", "method": {"name": "r²SCAN with spin–orbit coupling", "program": "dft", "known_error": "In our tests on 11 semiconductors with no atom heavier than tellurium, r²SCAN's split-off energies were typically 5% under the measured ones (in Carrier and Wei, arXiv:cond-mat/0403409), while its gaps are usually too narrow, and its spin splittings have had only one test against measurement (Sakano et al., arXiv:1205.3005)."}, "notes": ["The bands, and so the gap, were made self-consistent with spin–orbit coupling, with no atom moved.", "The crystal has an inversion, which with time reversal keeps every level twofold, so no band's spins are split.", "Coordinates of k are in the reciprocal axes of the conventional cell.", "The remaining notes are on the crystal's structure and ground state.", "The gap in r²SCAN+rVV10 is typically 20 to 30% too narrow, by our tests."], "values": {"r²SCAN_gap_without_the_coupling_eV": 2.52, "r²SCAN_gap_with_the_coupling_eV": 2.52, "valence_top_at": "Γ", "conduction_bottom_at": "zone-boundary point k = (0.5, 0, 0)", "valence_spin_splitting_meV": 0, "valence_spin_splitting_coefficient_α_eV_Å": 0, "conduction_spin_splitting_meV": 0, "conduction_spin_splitting_coefficient_α_eV_Å": 0}, "measured": ["Measured: band gap 3.54 eV (diffuse reflectance)."], "structure": {"cell": {"a": 7.211, "b": 6.952, "c": 8.226, "beta": 106.59}, "sites": [["Li", "2e", 0.2213, 0.25, 0.3055], ["Ba", "2e", 0.745, 0.25, 0.4367], ["Ba", "2e", 0.7599, 0.25, 0.9398], ["Ga", "2e", 0.2234, 0.25, 0.8042], ["S", "2e", 0.3957, 0.25, 0.0847], ["S", "2e", 0.4018, 0.25, 0.6132], ["S", "4f", 0.0116, 0.0011, 0.7471]], "relaxed_in": "r²SCAN+rVV10", "starting_structure": "a calculated one from the Open Quantum Materials Database"}, "ground_state": {"method": "r²SCAN+rVV10", "program": "dft", "energy_above_hull_meV_per_atom": 0, "magnetic_order": "none"}, "notes_on_the_results": {"notes": ["Without the coupling, neither edge is a threefold level that lies clear of the other bands, so no split-off energy is given."]}, "run_times": {"this_property": ["r²SCAN single point (16 atoms, 24 k-points): 7 s on 4 vCPUs (AMD EPYC).", "r²SCAN single point (16 atoms, 96 k-points): 9 s on 16 vCPUs (AMD EPYC).", "r²SCAN single point with band energies (16 atoms, 24 k-points, bands at 85 k-points): 13 s on 16 vCPUs (AMD EPYC).", "r²SCAN single point with band energies, 2 runs (16 atoms, 24 k-points): 13 s (bands at 10 k-points) and 14 s (bands at 23 k-points) on 4 vCPUs (AMD EPYC).", "r²SCAN+SOC single point with band energies (16 atoms, 24 k-points, with a search for the band edges over many further k-points): 21 s on 16 vCPUs (AMD EPYC).", "Together these used 14 vCPU-minutes."]}}